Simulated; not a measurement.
{"material": "perovskite SrZrO₃ with 2 N for O and 1 O vacancy in 8 formula units, in the lowest arrangement found, stress-free", "wanted": "its permittivity, soft modes and gap, as a capacitor's dielectric", "series": ["perovskite SrMO₃ with 2 N for O and 1 O vacancy in 8 formula units, in the lowest arrangement found, stress-free: M changes", "perovskite AZrO₃ with 2 N for O and 1 O vacancy in 8 formula units, in the lowest arrangement found, stress-free: A changes"], "method": "Plane-wave PAW DFT in VASP 6.6.1 (a patched build, r10), at 0 K and without spin, in a neutral periodic cell, Sr₈Zr₈O₂₁N₂. It has a cutoff of 600 eV, mostly the GW potentials, a correction for Pulay stress, and 8 k-points, moved a quarter of a step off Γ. The learned potential PET-MAD relaxed all 43 distinct arrangements of the added and missing atoms. It then searched for distortions from 217 shaken starts, and PBEsol relaxed its lowest 6 minima and went on from the lowest. The arrangements had two searches, of which the second and longer favoured symmetric ones, and replaced the first only if PBEsol put it 3 meV per formula unit lower. Each functional relaxed the atoms and the lattice itself, and went on downhill wherever a vibration at Γ was unstable, alone or with a strain, whose stiffness was taken from the learned potential. So only distortions with this cell's period were tried. Force constants are by central differences: along all 114 directions in PBEsol, and along the soft and polar ones (21 in r²SCAN+rVV10 and 22 in the LDA) in the others, with PBEsol's between the rest. Optical permittivities and Born charges are by perturbation theory, which VASP doesn't have for meta-GGAs. So each permittivity that is labelled r²SCAN+rVV10 has that functional's structure and forces, but PBEsol's optical part and Born charges on that structure. For fields of 1 MV/cm, the atoms are relaxed at fixed strain under the field's forces on their zero-field Born charges, with the symmetry that the field leaves. Gaps are on a finer mesh through Γ. A hybrid's is for the r²SCAN+rVV10 structure, as PBEsol's gap there plus the hybrid's change from it on a coarse mesh. The dielectric-dependent hybrid is PBE0 with its share of exact exchange set to 1 over PBEsol's mean optical permittivity there.", "definitions": "Permittivities are relative and at fixed strain, for one domain with classical ions at 0 K, and have no part from moving walls, hopping defects or carriers. a, b and c are the conventional axes of the ideal perovskite structure, as this cell deforms them. Where it shears them, values along a, b and c are along the three perpendicular directions that lie nearest to them. A mean is a third of the trace. A numerical range is for every force constant being 0.1 eV/Å² stiffer or softer, and a permittivity is given as over a value where a direction that carries a dipole is too flat to resolve. The permittivity between two fields is the change in electric displacement over the change in field, each applied to the relaxed cell. An axis's soft mode is the lowest transverse vibration that gives at least a tenth of the ions' permittivity along it, or else the one that gives most. Where several give about a tenth, a slight change in the forces can change which that is. A negative frequency is an imaginary one. A polar distortion is one that allows a polarisation which the ions on their ideal sites wouldn't, and may be only a dopant's off-centring. Shifts are from the nearest ideal sites, less the anions' mean shift. Their polarisation has no part from the electrons, and includes that of the atoms that move around a dopant or vacancy, which isn't ferroelectricity. Space groups hold within 0.012 Å, and coordinations are Hoppe's effective ones. A cell's framework is the bonds of the cations on Zr's sites, up to 1.3 times each one's mean length. The cell counts as its phase while it keeps most of the ideal framework's bonds, gains few others, and keeps roughly its shape, so it may be tilted, distorted, or rebuilt around a dopant.", "known_errors": ["Against measurements, where the first method is judged by marks that were set beforehand. In these checks alone, a cell with any polar distortion counts as having a 1/ε of 0, since none of the measured crystals is ferroelectric.", "1/ε of zirconates, hafnates, scandates and like perovskites at room temperature, in r²SCAN+rVV10, PBEsol and the LDA: 22 values are off by a mean 10%, 13% and 11%, or with signs −2.5%, −8% and −2.3% (mark 20%). That passes.", "1/ε between undoped oxides or their axes, in r²SCAN+rVV10, PBEsol and the LDA: 20 changes are off by 23%, 24% and 26% of their mean size (mark 50%); the sign is right in 20, 20 and 20 of 20 (mark 80%). That passes. Scored again afterwards, with each polar cell's own permittivity: 20 changes are off by 24%, 26% and 26% of their mean size; the sign is right in 20, 19 and 20 of 20.", "1/ε with doping or alloying, in rutile, perovskites and MgO, where Al in rutile has only a sign, in r²SCAN+rVV10, PBEsol and the LDA: 7 changes are off by 132%, 122% and 136% of their mean size (mark 50%); the sign is right in 8, 5 and 7 of 10 (mark 80%). That misses. Scored again afterwards, with each polar cell's own permittivity: 7 changes are off by 62%, 72% and 63% of their mean size; the sign is right in 8, 6 and 7 of 10.", "The permittivity in a field has no check against measurements for such oxides.", "Undoped oxides' soft modes at room temperature, in r²SCAN+rVV10, PBEsol and the LDA: 11 values are off by a mean 17%, 27% and 15%, or with signs −14%, −27% and −9% (mark 15%). That misses.", "Undoped oxides' lattice constants at room temperature, in r²SCAN+rVV10, PBEsol and the LDA: 12 values are off by a mean 0.2%, 0.3% and 1.2%, or with signs −0.2%, −0.3% and −1.2% (mark 0.5%). That passes.", "Undoped oxides' optical permittivity, which for the first method is PBEsol's on its structure, in r²SCAN+rVV10, PBEsol and the LDA: 7 values are off by a mean 15%, 16% and 15%, or with signs 15%, 16% and 15% (mark 10%). That misses.", "Undoped oxides' gaps, mostly optical ones, in HSE06, the dielectric-dependent hybrid, r²SCAN+rVV10, PBEsol and the LDA: 18 values are off by a mean 8%, 6%, 29%, 42% and 40%, or with signs −2.6%, 3.0%, −29%, −42% and −40% (mark 10%); 11 changes are off by 38%, 20%, 38%, 48% and 43% of their mean size (mark 50%); the sign is right in 10, 11, 10, 9 and 10 of 11 (mark 80%). That passes.", "A ferroelectric cell's permittivity is that of one frozen domain. So a dopant or strain that makes it more polar can lower it here, and yet raise it at room temperature, by bringing the Curie point nearer. No such permittivity has a check against measurements.", "A finer k-mesh moved a soft mode's force constant by up to 0.1 eV/Å² in rutile, anatase and SrTiO₃, which is about 3% of a permittivity of 100, and 30% of one of 1,000. Equivalent axes can differ by as much. Four cases were repeated whole on finer meshes, which moved their gaps by under 1%.", "In the first 63 repeats in Quantum ESPRESSO, with other potentials, PBEsol's 1/ε differed by a median 3%. Soft crystals differed more: KTaO₃'s permittivity was about 330 here and 2,500 there, and BaO's 109 and 75.", "A doped cell is one arrangement, and not an average over them. So the arrangement, and the cell's shape, can decide the sign of a change, and of a trend with the share.", "The learned potential slightly favours polar forms. Of the first 135 cells that were searched again from another seed, two ended lower, by 1 and 4 meV per formula unit. "], "doubts": ["Some of these results are doubtful; see the notes after them."], "static_permittivity_along_a_b_c": {"r²SCAN+rVV10": [31.8, 33.8, 33.1], "PBEsol": [36.0, 38.2, 37.3], "LDA": [34.6, 34.1, 33.5]}, "mean_static_permittivity": {"r²SCAN+rVV10": 32.9, "PBEsol": 37.2, "LDA": 34.1}, "principal_static_permittivities": {"r²SCAN+rVV10": [27.9, 31.7, 39.0], "PBEsol": [30.0, 34.7, 46.8], "LDA": [27.4, 31.2, 43.7]}, "optical_permittivity_along_a_b_c": {"PBEsol on the r²SCAN+rVV10 structure": [5.02, 4.92, 4.74], "PBEsol": [5.02, 4.92, 4.74], "LDA": [5.03, 4.93, 4.74]}, "along b (the most polarisable axis in PBEsol)": {"static_permittivity's_numerical_range": {"r²SCAN+rVV10": [32.6, 35.2], "PBEsol": [36.4, 40.9], "LDA": [32.6, 37.2]}, "permittivity_between_fields_of_±1_MV_per_cm": {"r²SCAN+rVV10": 33.7, "PBEsol": 38.0, "LDA": 34.0}, "polarisation_gained_in_each_field_uC_per_cm2": {"r²SCAN+rVV10": [2.89, 2.9], "PBEsol": [3.27, 3.28], "LDA": [2.91, 2.94]}, "energy_stored_in_each_field_J_per_cm3": {"r²SCAN+rVV10": [1.43, 1.45], "PBEsol": [1.63, 1.63], "LDA": [1.45, 1.47]}}, "soft_mode_along_a_b_c_per_cm": {"r²SCAN+rVV10": [42, 101, 229], "PBEsol": [38, 97, 220], "LDA": [36, 101, 36]}, "its_share_of_the_ions'_permittivity": {"r²SCAN+rVV10": [0.1, 0.12, 0.12], "PBEsol": [0.17, 0.13, 0.16], "LDA": [0.21, 0.06, 0.09]}, "the_cell's_lowest_and_highest_optical_vibration_per_cm": {"PBEsol": [38, 924]}, "gap_eV": {"r²SCAN+rVV10": 2.79, "PBEsol": 2.53, "LDA": 2.53, "HSE06": 3.64, "dielectric-dependent hybrid": 4.03}, "dielectric-dependent_hybrid's_share_of_exact_exchange": 0.204, "space_group": {"r²SCAN+rVV10": "P1, with a polar distortion", "PBEsol": "P1, with a polar distortion", "LDA": "P1, with a polar distortion"}, "a_b_c_A": {"r²SCAN+rVV10": [4.127, 4.109, 4.097], "PBEsol": [4.114, 4.1, 4.085], "LDA": [4.081, 4.063, 4.051]}, "angles_deg": {"r²SCAN+rVV10": [89.7, 90.1, 90.2], "PBEsol": [89.6, 90.1, 90.2], "LDA": [89.6, 90.1, 90.3]}, "volume_per_formula_unit_A3": {"r²SCAN+rVV10": 69.48, "PBEsol": 68.91, "LDA": 67.17}, "mean_polar_shift_of_Zr_along_a_b_c_A": {"r²SCAN+rVV10": [-0.017, 0.005, 0.008], "PBEsol": [-0.018, 0.005, 0.008], "LDA": [-0.017, 0.006, 0.01]}, "polarisation_of_the_ions'_shifts_by_formal_charges_uC_per_cm2": {"r²SCAN+rVV10": 3.9, "PBEsol": 4.2, "LDA": 4.5}, "mean_angle_at_the_anions_that_join_octahedra_deg": {"r²SCAN+rVV10": 156.7, "PBEsol": 156.0, "LDA": 155.2}, "what_explains_them_in_r²SCAN+rVV10": {"by_element": {"Sr": {"mean_bond_A": 2.69, "shortest_bond_A": 2.487, "coordination": 7.6, "largest_shift_A": 0.21, "mean_PBEsol_born_charge_along_a_b_c_e": [2.53, 2.49, 2.44]}, "Zr": {"mean_bond_A": 2.09, "shortest_bond_A": 1.932, "coordination": 5.7, "largest_shift_A": 0.16, "mean_PBEsol_born_charge_along_a_b_c_e": [5.84, 5.33, 5.67]}, "O": {"largest_shift_A": 0.58, "mean_PBEsol_born_charge_along_a_b_c_e": [-2.85, -2.64, -2.9]}, "N": {"largest_shift_A": 0.47, "mean_PBEsol_born_charge_along_a_b_c_e": [-3.52, -3.57, -1.95]}}, "framework's_bonds": {"ideal": 46, "lost": 0, "new": 0}, "cations_on_the_sites_beside_each_anion_vacancy": ["Zr Zr"], "valence_edge": {"over_the_mean_potential_at_the_oxygen_cores_eV": 122.5, "elements'_shares": {"N": 0.51, "O": 0.36, "Sr": 0.07, "Zr": 0.06}}, "conduction_edge": {"over_the_mean_potential_at_the_oxygen_cores_eV": 125.29, "elements'_shares": {"Zr": 0.44, "Sr": 0.24, "O": 0.22, "N": 0.1}}}, "changes": {"from": "perovskite SrZrO₃, stress-free", "1000 over the mean static permittivity": {"r²SCAN+rVV10": 1.3, "PBEsol": 0.1, "LDA": -1.2, "methods_agree_on_the_sign": "no"}, "the permittivity between fields of ±1 MV/cm along the most polarisable axis": {"r²SCAN+rVV10": -2.2, "PBEsol": -1.4, "LDA": -1.1, "methods_agree_on_the_sign": "yes"}, "the gap, in eV": {"r²SCAN+rVV10": -1.51, "PBEsol": -1.23, "LDA": -1.27, "HSE06": -1.71, "dielectric-dependent hybrid": -1.74, "methods_agree_on_the_sign": "yes"}}, "r²SCAN+rVV10_structure": {"cell_A": [[8.253, -0.017, -0.004], [-0.017, 8.218, 0.024], [-0.004, 0.024, 8.195]], "fractional_positions": {"Sr": "0.9984 0.0045 0.0049; 0.0018 0.0050 0.5156; 0.0150 0.5051 0.9961; 0.9998 0.4981 0.4960; 0.4924 0.0058 0.0148; 0.4788 0.9978 0.5116; 0.5028 0.4975 0.9779; 0.4982 0.4940 0.5010", "Zr": "0.2399 0.2411 0.2537; 0.2501 0.2507 0.7542; 0.2528 0.7515 0.2501; 0.2506 0.7498 0.7525; 0.7471 0.2681 0.2464; 0.7489 0.2507 0.7514; 0.7494 0.7331 0.2423; 0.7523 0.7566 0.7506", "O": "0.2631 0.2980 0.0033; 0.2458 0.9931 0.1915; 0.2486 0.2009 0.5071; 0.0001 0.2171 0.7620; 0.2863 0.9993 0.7897; 0.2793 0.6981 0.0007; 0.0009 0.7510 0.2175; 0.2590 0.4969 0.2999; 0.2253 0.7957 0.5014; 0.0029 0.7827 0.7828; 0.2140 0.5004 0.7110; 0.7321 0.1952 0.0004; 0.5071 0.1919 0.2724; 0.7519 0.3025 0.5031; 0.4995 0.2915 0.7435; 0.7247 0.0043 0.6950; 0.7279 0.8163 0.0012; 0.5061 0.7863 0.2837; 0.7903 0.7322 0.4962; 0.5028 0.7140 0.7224; 0.7815 0.5052 0.7941", "N": "0.9916 0.2146 0.2566; 0.7309 0.5036 0.1953"}}, "notes_on_the_results": {"doubts": ["In r²SCAN+rVV10, PBEsol and the LDA the cell is polar, so its permittivity may be a frozen ferroelectric's, and far from that at room temperature."]}, "run_times": ["a search with the learned potential PET-MAD (39 atoms): 211 s on 16 vCPUs (Intel Xeon).", "a search with the learned potential PET-MAD (39 atoms): 471 s on 32 vCPUs (AMD EPYC).", "PBEsol relaxation in VASP, 7 runs (39 atoms): 356 to 599 s each on 32 vCPUs (AMD EPYC).", "PBEsol forces on displaced atoms in VASP, 13 runs (39 atoms): 1,149 to 2,108 s each on 32 vCPUs (AMD EPYC, Intel Xeon).", "r²SCAN+rVV10 relaxation in VASP (39 atoms): 1,264 s on 32 vCPUs (Intel Xeon).", "PBEsol permittivity and Born charges by perturbation theory in VASP, 2 runs (39 atoms): 1,246 to 2,261 s each on 32 vCPUs (AMD EPYC, Intel Xeon).", "r²SCAN+rVV10 forces on displaced atoms in VASP, 8 runs (39 atoms): 632 to 1,392 s each on 32 vCPUs (AMD EPYC, Intel Xeon).", "r²SCAN+rVV10 relaxation under constant forces in VASP, 2 runs (39 atoms): 1,018 to 1,193 s each on 32 vCPUs (AMD EPYC, Intel Xeon).", "r²SCAN+rVV10 levels on a fine mesh in VASP (39 atoms): 795 s on 32 vCPUs (AMD EPYC).", "PBEsol relaxation under constant forces in VASP, 2 runs (39 atoms): 349 to 379 s each on 32 vCPUs (AMD EPYC, Intel Xeon).", "PBEsol levels on a fine mesh in VASP, 2 runs (39 atoms): 514 to 583 s each on 32 vCPUs (AMD EPYC, Intel Xeon).", "LDA relaxation in VASP (39 atoms): 281 s on 32 vCPUs (Intel Xeon).", "LDA forces on displaced atoms in VASP, 5 runs (39 atoms): 251 to 1,204 s each on 32 vCPUs (AMD EPYC, Intel Xeon).", "LDA permittivity and Born charges by perturbation theory in VASP (39 atoms): 1,478 s on 32 vCPUs (Intel Xeon).", "LDA relaxation under constant forces in VASP, 2 runs (39 atoms): 323 to 384 s each on 32 vCPUs (AMD EPYC, Intel Xeon).", "LDA levels on a fine mesh in VASP (39 atoms): 625 s on 32 vCPUs (Intel Xeon).", "HSE06 single point in VASP (39 atoms): 935 s on 32 vCPUs (Intel Xeon).", "dielectric-dependent hybrid single point in VASP (39 atoms): 860 s on 32 vCPUs (Intel Xeon)."]}